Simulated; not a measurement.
{"formula": "AgCuSO4", "space_group": "I-4", "property": "electronic permittivity and Born charges", "method": {"name": "HSE06 perturbation theory, with the ions held, on the structure from r²SCAN", "program": "dft", "known_error": "In our tests of HSE06 on 19 crystals without moments, the electronic permittivity was typically 2% from the measured one, and at worst 35% too low."}, "notes": ["The indices and the reflectance, at normal incidence, hold well below the gap and above the vibrations, and the polarisability is by Clausius and Mossotti's relation. A single permittivity is a mean over directions, and the single index and the reflectance follow from the mean electronic permittivity. The principal indices are listed lowest first, and the birefringence is their spread.", "Tensors have x along a and y in the plane of a and b, and a Born tensor is that of the atom at its site's listed position, with a row for each direction of the field.", "The remaining notes are on the crystal's structure and ground state.", "r²SCAN binds monovalent Cu in oxides too weakly against divalent Cu and the metal, by about 0.1 eV for each Cu atom in our test against measurement. So it makes Cu₂O unstable against CuO and Cu, though the real one is stable.", "r²SCAN puts Cu's and Ag's filled d levels too high, so such a compound's gap is typically 0.8 to 1.5 eV too narrow, and can close."], "caution": "Some of these results are doubtful; see the notes after them.", "values": {"electronic_permittivity": 3.11, "refractive_index": 1.76, "principal_refractive_indices": [1.753, 1.753, 1.788], "birefringence": 0.035, "reflectance_below_the_gap": 0.076, "electronic_polarisability_Å3_per_formula_unit": 9.2, "electronic_permittivity_tensor": [[3.07, 0, 0], [0, 3.07, 0], [0, 0, 3.2]], "born_charges_e": [{"site": "Ag", "mean": 1.39, "tensor": [[1.51, 0.09, 0], [-0.09, 1.51, 0], [0, 0, 1.15]]}, {"site": "Cu", "mean": 1.21, "tensor": [[1.48, -0.12, 0], [0.12, 1.48, 0], [0, 0, 0.67]]}, {"site": "S", "mean": 3.64, "tensor": [[3.73, 0.06, 0], [-0.06, 3.73, 0], [0, 0, 3.47]]}, {"site": "O", "mean": -1.56, "tensor": [[-1.53, 0.21, -0.5], [0.23, -1.83, 0.56], [-0.38, 0.51, -1.32]]}]}, "structure": {"cell": {"a": 5.738, "c": 5.666}, "sites": [["Ag", "2a", 0, 0, 0], ["Cu", "2b", 0, 0, 0.5], ["S", "2c", 0, 0.5, 0.25], ["O", "8g", 0.1252, 0.3265, 0.3989]], "relaxed_in": "r²SCAN", "starting_structure": "a calculated one from the Alexandria database"}, "ground_state": {"method": "r²SCAN", "program": "dft", "energy_above_hull_meV_per_atom": 104, "magnetic_order": "none"}, "notes_on_the_results": {"notes": ["Where the gap without exact exchange is narrow or closed, as it is here, HSE06's electronic permittivity can be far off.", "The structure's stability wasn't tested in HSE06. In r²SCAN a vibration at Γ is imaginary, at 30i cm⁻¹."]}, "run_times": {"this_property": ["HSE06 single point (7 atoms, 96 k-points): 13 s on 16 vCPUs (Intel Xeon).", "HSE06 DFPT permittivity and Born charges with their ground state (7 atoms, 96 k-points, further k-points of its own for the field's response): 41 s on 16 vCPUs (Intel Xeon).", "Together these used 14 vCPU-minutes."]}}